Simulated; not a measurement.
{"material": "amorphous SiO₂/largely crystalline HfO₂ with an oxide layer of Ce, at 10.9×10¹⁴ cations/cm²", "family": "thinner and thicker dipole layers between amorphous silica and largely crystalline hafnia", "design": {"dopant": "Ce", "codopant": null, "share": 50, "cations": 12}, "added_cations_1e14_per_cm2": {"Ce": 10.88}, "method": "Learned potentials made this structure. NEP89 quenched the two films, and PET-MAD relaxed them, and then, with every mass set to 25 u, melted the middle of the stack at 5000 K, held it at 3200 K for 4.5 ps, cooled it to 1400 K in 9 ps and then to 100 K, and relaxed it. r²SCAN at 500 eV (PAW, Γ point, dipole correction) then relaxed it for up to 12 steps, towards 0.12 eV/Å. Atoms tagged 0 stayed where the potentials put them, and those tagged 2 moved as one body. The undoped stacks' and crystalline oxides' values were calculated beforehand in the DFT code, with the same PAW files. A threshold shift is the vacuum step of a blank, which is the same stack with a layer of HfO₂, less this stack's. The blank's layer has as many cations as this one. What HSE06 adds to the blank is taken from a blank with eight. No cell was tested for whether bonds still join the silica to the hafnia.", "check_against_measurements": "At this dose the method failed its check. With La, Al and Y, mean shifts from the blank were 0.37 V off, where predicting no shift gives 0.29, though the three came out in the measured order. From the stack with no layer, which wasn't the check's zero, they were 0.20 V off. The measured values were interpolated or scaled from other doses, and the other elements and quantities are unchecked at this one. No measured shift was compared for Ce.", "limits": "There is no silicon channel, gate metal or fixed charge, and the layer was put at the interface by hand. The potentials have no explicit long-range electrostatics. PET-MAD's energies favour large dipoles more than r²SCAN's do, so it probably exaggerates differences between layers. The slab's free faces can set its gap. The melt's height is fixed by an assumed volume for each oxide, which the added thickness mostly repeats.", "note": "This is one small glass. Its step scatters from glass to glass by 0.6 to 1.2 V, depending on the layer, so only the mean of many is a prediction. A state's shares are as the DFT code divides it among the atoms, and another division would give other shares.", "zero_of_the_shifts": "The blank only adds HfO₂ to HfO₂, which should shift nothing, yet its vacuum step lies 0.41 ± 0.05 V from that of the stack with no layer, for an unknown cause. So the zero of these shifts is unsure by about that much, and those from the blank were mostly more negative than the measured ones.", "threshold_shift_of_all_cells_V": {"mean": -0.742, "standard_error": 0.063, "cells": 125, "mean_from_the_stack_with_no_layer": -0.341}, "r2SCAN": {"vacuum_step_hafnia_less_silica_eV": -0.311, "slab_gap_eV": 1.267, "highest_filled_state_shares": {"O": 0.95, "Si": 0.0, "Hf": 0.04, "Ce": 0.0}, "lowest_empty_state_shares": {"O": 0.04, "Si": 0.0, "Hf": 0.0, "Ce": 0.96}, "threshold_shift_V": -1.158, "largest_force_left_eV_per_angstrom": 0.115, "dopants": {"Ce": {"effective_coordination_number": 5.13, "oxygen_bond_angstrom": 2.245, "share_of_its_oxygens_on_Si": 0.29, "share_of_its_oxygens_on_Hf": 0.5}}, "Si_O_Si_bridges": 42, "oxygens_on_one_Si": 12, "O_O_bonds": 0}, "structure_from_the_learned_potentials": {"cell_angstrom": [10.5, 10.5, 31.0], "elements": "O O Si O O O O O O O Si O O O Si Si O O Si Si O O Si Si O O Si O Si Si O Si Si Si Si Si O Si Si O Si O Si O O O O O Si O O O O O O Si O O O O O O O Si O O Si O O O O O O Hf Hf Hf O O O Hf O O O O O Hf O O O Hf Hf Hf O O O Hf O O O O O Hf O O O O O O O Hf O O O O Hf O Hf O O Hf Hf O O O Hf O O O O O Hf O Hf Hf Hf Hf O Hf O O O Hf O Hf Ce O Ce O O O O Ce O O Ce O O Ce O O O Ce O Ce O O O Ce O Ce Ce O Ce O O O Ce O O O", "tags": "101000101101001011110110100000111000111111111010111100001000001000010111221122212111221111121222212112122121221211111212211122222221111211122221111111111111111111111111111111111111", "positions_angstrom": [[8.534, 8.726, 10.143], [10.096, 2.97, 6.156], [1.156, 9.831, 11.386], [10.276, 7.886, 8.28], [8.275, 9.634, 7.636], [0.673, 5.413, 7.398], [8.188, 4.618, 10.493], [6.567, 9.819, 5.491], [1.198, 6.346, 9.824], [1.726, 0.496, 12.356], [7.968, 6.648, 6.505], [6.676, 6.438, 12.071], [10.433, 0.871, 7.701], [6.603, 4.826, 8.497], [9.298, 9.653, 17.248], [10.237, 1.318, 6.146], [1.917, 7.396, 21.761], [3.225, 7.563, 18.254], [7.814, 1.895, 11.449], [1.579, 5.138, 10.815], [8.426, 7.992, 5.649], [3.546, 1.986, 11.233], [5.211, 5.764, 11.933], [3.906, 7.888, 8.055], [0.948, 5.414, 14.871], [9.047, 0.356, 5.522], [1.273, 0.52, 8.532], [5.052, 3.951, 6.676], [8.095, 9.594, 6.023], [8.754, 8.41, 8.588], [3.821, 1.326, 13.852], [3.796, 8.377, 11.123], [3.141, 2.656, 9.821], [2.573, 0.771, 5.992], [4.541, 2.48, 7.126], [5.128, 10.182, 6.156], [2.179, 8.563, 11.552], [2.807, 1.745, 12.671], [8.572, 9.393, 11.626], [9.936, 9.251, 20.1], [6.704, 4.142, 9.982], [1.682, 5.649, 12.321], [7.601, 6.974, 13.302], [2.701, 4.201, 10.102], [6.621, 6.97, 14.624], [2.347, 10.496, 7.428], [7.765, 2.639, 12.88], [4.578, 6.407, 7.906], [9.46, 3.672, 10.151], [0.222, 4.224, 10.971], [5.416, 4.644, 10.794], [9.285, 2.184, 10.759], [7.896, 7.128, 8.074], [5.435, 1.147, 6.838], [3.135, 2.264, 6.33], [9.962, 4.317, 7.118], [7.751, 0.281, 11.577], [4.354, 2.448, 8.733], [2.32, 7.533, 7.816], [6.473, 6.124, 6.148], [8.878, 5.3, 6.395], [1.109, 0.936, 5.311], [4.02, 8.585, 9.526], [0.96, 6.769, 8.292], [9.624, 3.639, 8.565], [4.681, 8.892, 7.042], [5.628, 5.337, 7.299], [1.841, 1.903, 9.187], [3.78, 10.468, 5.232], [10.176, 9.558, 12.016], [4.081, 6.813, 11.404], [1.014, 10.057, 9.79], [5.789, 5.665, 23.757], [7.044, 2.163, 25.338], [8.671, 3.854, 20.28], [6.096, 2.154, 21.663], [8.512, 5.667, 23.944], [5.79, 2.164, 23.756], [5.752, 0.414, 25.713], [3.379, 3.869, 20.418], [5.75, 7.42, 25.713], [4.645, 0.402, 22.113], [1.91, 3.964, 21.871], [4.761, 2.151, 20.176], [0.497, 3.916, 25.705], [9.628, 7.416, 24.231], [4.635, 7.457, 22.044], [7.159, 7.421, 21.703], [3.614, 3.751, 18.279], [3.372, 7.421, 20.344], [8.678, 0.466, 20.359], [7.046, 9.162, 25.338], [9.891, 0.417, 22.084], [3.264, 2.166, 23.953], [5.792, 9.161, 23.755], [9.627, 3.916, 24.23], [0.498, 0.415, 25.706], [2.218, 9.243, 20.041], [8.514, 9.165, 23.945], [7.362, 2.084, 19.984], [9.014, 10.276, 15.737], [4.376, 7.418, 24.243], [2.207, 5.628, 19.932], [8.194, 7.414, 25.761], [2.939, 3.916, 25.765], [7.292, 9.323, 19.926], [5.751, 3.918, 25.714], [9.892, 3.913, 22.077], [8.191, 3.916, 25.757], [1.789, 9.164, 25.338], [7.208, 3.91, 21.774], [0.497, 7.415, 25.706], [0.328, 8.022, 14.814], [6.28, 3.863, 15.662], [6.055, 5.665, 21.609], [2.203, 2.167, 20.164], [0.78, 2.184, 21.647], [0.54, 5.66, 23.749], [8.514, 0.22, 18.208], [1.79, 5.663, 25.337], [7.046, 5.666, 25.338], [1.888, 0.405, 21.937], [7.209, 0.401, 21.878], [2.727, 9.271, 14.734], [9.627, 0.416, 24.232], [3.262, 9.168, 23.952], [2.938, 0.416, 25.768], [3.262, 5.667, 23.951], [0.537, 2.164, 23.751], [8.193, 0.414, 25.76], [4.378, 0.416, 24.244], [9.924, 7.402, 22.037], [5.234, 5.537, 15.205], [0.78, 9.166, 21.616], [6.054, 9.171, 21.633], [4.378, 3.918, 24.241], [8.811, 8.105, 17.505], [3.34, 0.478, 20.481], [9.145, 4.028, 15.236], [0.539, 9.161, 23.75], [8.51, 2.165, 23.944], [1.791, 2.165, 25.337], [2.936, 7.416, 25.766], [0.757, 5.658, 21.587], [0.026, 3.959, 13.566], [6.78, 2.521, 10.31], [9.686, 6.361, 15.943], [3.652, 0.532, 18.351], [0.58, 6.133, 17.351], [7.927, 8.518, 12.81], [5.232, 5.757, 17.244], [8.65, 7.417, 19.995], [3.481, 4.157, 15.697], [1.866, 2.962, 13.119], [2.057, 7.133, 13.954], [4.657, 3.905, 22.1], [7.299, 5.57, 19.892], [2.745, 5.608, 17.399], [3.497, 6.753, 15.486], [4.651, 5.201, 13.309], [4.891, 9.727, 16.507], [2.674, 9.45, 17.275], [10.062, 1.754, 14.251], [7.825, 2.259, 15.086], [4.688, 5.627, 20.138], [9.917, 2.169, 20.137], [4.636, 9.294, 12.123], [0.486, 10.47, 14.821], [5.908, 1.873, 17.314], [3.766, 2.254, 16.333], [6.212, 4.122, 18.134], [8.961, 6.183, 13.633], [5.985, 0.063, 18.272], [2.081, 1.036, 16.122], [8.2, 3.918, 18.175], [0.458, 9.683, 17.2], [4.932, 9.859, 14.26], [6.456, 0.688, 14.602], [9.913, 5.545, 20.068], [4.762, 9.276, 20.055]]}, "structure_after_r2SCAN": {"cell_angstrom": [10.5, 10.5, 31.0], "elements": "O O Si O O O O O O O Si O O O Si Si O O Si Si O O Si Si O O Si O Si Si O Si Si Si Si Si O Si Si O Si O Si O O O O O Si O O O O O O Si O O O O O O O Si O O Si O O O O O O Hf Hf Hf O O O Hf O O O O O Hf O O O Hf Hf Hf O O O Hf O O O O O Hf O O O O O O O Hf O O O O Hf O Hf O O Hf Hf O O O Hf O O O O O Hf O Hf Hf Hf Hf O Hf O O O Hf O Hf Ce O Ce O O O O Ce O O Ce O O Ce O O O Ce O Ce O O O Ce O Ce Ce O Ce O O O Ce O O O", "tags": "101000101101001011110110100000111000111111111010111100001000001000010111221122212111221111121222212112122121221211111212211122222221111211122221111111111111111111111111111111111111", "positions_angstrom": [[8.53, 8.67, 10.143], [10.096, 2.97, 6.156], [1.147, 9.754, 11.33], [10.276, 7.886, 8.28], [8.275, 9.634, 7.636], [0.673, 5.413, 7.398], [8.197, 4.585, 10.503], [6.567, 9.819, 5.491], [1.184, 6.298, 9.814], [1.794, 0.384, 12.292], [7.968, 6.648, 6.505], [6.595, 6.485, 11.992], [10.433, 0.871, 7.701], [6.603, 4.826, 8.497], [9.276, 9.548, 17.044], [10.237, 1.318, 6.146], [1.943, 7.334, 21.538], [3.306, 7.441, 18.088], [7.78, 1.86, 11.373], [1.592, 5.082, 10.78], [8.426, 7.992, 5.649], [3.623, 1.899, 11.211], [5.165, 5.735, 11.829], [3.906, 7.888, 8.055], [1.049, 5.365, 14.846], [9.047, 0.356, 5.522], [1.273, 0.52, 8.532], [5.052, 3.951, 6.676], [8.095, 9.594, 6.023], [8.754, 8.41, 8.588], [3.955, 1.068, 13.798], [3.753, 8.274, 11.06], [3.165, 2.61, 9.831], [2.573, 0.771, 5.992], [4.541, 2.48, 7.126], [5.128, 10.182, 6.156], [2.134, 8.458, 11.479], [2.943, 1.559, 12.652], [8.559, 9.388, 11.587], [9.934, 9.186, 19.866], [6.728, 4.103, 9.949], [1.721, 5.539, 12.293], [7.388, 7.091, 13.281], [2.729, 4.152, 10.096], [6.247, 7.252, 14.454], [2.347, 10.496, 7.428], [7.61, 2.57, 12.803], [4.578, 6.407, 7.906], [9.467, 3.638, 10.15], [0.256, 4.143, 10.955], [5.446, 4.537, 10.799], [9.286, 2.16, 10.776], [7.896, 7.128, 8.074], [5.435, 1.147, 6.838], [3.135, 2.264, 6.33], [9.962, 4.317, 7.118], [7.726, 0.252, 11.467], [4.354, 2.448, 8.733], [2.32, 7.533, 7.816], [6.473, 6.124, 6.148], [8.878, 5.3, 6.395], [1.109, 0.936, 5.311], [4.01, 8.632, 9.502], [0.96, 6.769, 8.292], [9.624, 3.639, 8.565], [4.681, 8.892, 7.042], [5.628, 5.337, 7.299], [1.844, 1.873, 9.226], [3.78, 10.468, 5.232], [10.164, 9.546, 11.979], [4.02, 6.687, 11.164], [0.991, 10.014, 9.751], [5.825, 5.588, 23.523], [7.08, 2.086, 25.104], [8.718, 3.778, 20.062], [6.111, 2.076, 21.433], [8.548, 5.59, 23.709], [5.825, 2.086, 23.522], [5.788, 0.337, 25.479], [3.383, 3.78, 20.224], [5.786, 7.343, 25.478], [4.677, 0.327, 21.873], [1.938, 3.879, 21.665], [4.771, 2.062, 19.934], [0.533, 3.838, 25.47], [9.664, 7.338, 23.997], [4.678, 7.384, 21.803], [7.181, 7.343, 21.453], [3.508, 3.625, 18.077], [3.404, 7.32, 20.15], [8.7, 0.392, 20.145], [7.082, 9.085, 25.104], [9.92, 0.341, 21.844], [3.3, 2.089, 23.718], [5.828, 9.083, 23.521], [9.662, 3.838, 23.996], [0.534, 0.338, 25.471], [2.218, 9.166, 19.76], [8.55, 9.087, 23.71], [7.355, 1.999, 19.716], [9.03, 10.124, 15.519], [4.412, 7.341, 24.008], [2.219, 5.542, 19.733], [8.229, 7.336, 25.527], [2.974, 3.838, 25.53], [7.288, 9.268, 19.69], [5.786, 3.84, 25.479], [9.927, 3.831, 21.834], [8.227, 3.838, 25.523], [1.824, 9.087, 25.104], [7.24, 3.819, 21.536], [0.532, 7.338, 25.471], [0.332, 7.957, 14.575], [6.523, 3.962, 15.49], [6.08, 5.573, 21.384], [2.205, 2.08, 19.953], [0.794, 2.097, 21.426], [0.576, 5.582, 23.514], [8.489, 0.152, 17.956], [1.826, 5.586, 25.103], [7.081, 5.588, 25.104], [1.918, 0.305, 21.709], [7.239, 0.329, 21.643], [2.711, 9.155, 14.77], [9.663, 0.339, 23.998], [3.297, 9.091, 23.718], [2.973, 0.339, 25.533], [3.298, 5.59, 23.717], [0.572, 2.086, 23.516], [8.229, 0.337, 25.526], [4.414, 0.339, 24.01], [9.946, 7.328, 21.779], [5.22, 5.462, 15.105], [0.791, 9.087, 21.381], [6.071, 9.101, 21.408], [4.414, 3.84, 24.007], [8.756, 8.015, 17.3], [3.352, 0.404, 20.268], [9.333, 3.963, 15.108], [0.574, 9.083, 23.516], [8.546, 2.087, 23.71], [1.826, 2.088, 25.102], [2.972, 7.338, 25.532], [0.783, 5.58, 21.367], [0.22, 3.757, 13.56], [6.817, 2.474, 10.177], [9.721, 6.303, 15.81], [3.624, 0.485, 18.112], [0.675, 6.301, 17.253], [7.859, 8.576, 12.775], [5.271, 5.663, 17.124], [8.659, 7.332, 19.789], [3.652, 4.054, 15.535], [2.071, 2.773, 13.232], [2.134, 7.066, 13.876], [4.699, 3.812, 21.861], [7.317, 5.467, 19.666], [2.703, 5.494, 17.245], [3.511, 6.685, 15.43], [4.564, 5.242, 13.21], [4.947, 9.545, 16.479], [2.647, 9.283, 17.22], [10.011, 1.679, 14.057], [7.867, 2.186, 14.965], [4.696, 5.525, 19.925], [9.925, 2.081, 19.91], [4.581, 9.063, 12.161], [0.533, 10.345, 14.693], [5.853, 1.851, 17.064], [3.689, 2.12, 16.234], [6.283, 4.036, 17.948], [8.634, 6.25, 13.82], [6.022, 0.021, 18.101], [1.962, 0.962, 15.961], [8.29, 3.848, 17.947], [0.425, 9.563, 17.044], [5.089, 9.612, 14.271], [6.535, 0.537, 14.624], [9.936, 5.462, 19.843], [4.764, 9.23, 19.82]]}, "run_times": ["melt and quench of 2 cells with the learned potential PET-MAD, 64 runs (180 atoms): 2,544 to 5,465 s each on 4 vCPUs (AMD EPYC, Intel Xeon).", "r²SCAN relaxation, 127 runs (180 atoms): 558 to 12,392 s each on 16 vCPUs (AMD EPYC, Intel Xeon).", "HSE06 single point, 4 runs (180 atoms): 775 to 987 s each on 16 vCPUs (AMD EPYC, Intel Xeon)."]}